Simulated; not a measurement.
{"formula": "TlLaTeSe", "space_group": "R3m", "property": "band gap", "method": {"name": "HSE06, without phonons or spin–orbit coupling, but for the values that name the coupling", "program": "dft", "known_error": "In our tests on 150 semiconductors to which it gave 1 to 4 eV, HSE06 missed the measured gap by 0.3 eV on average, and was up to about 1 eV too narrow in ionic ones."}, "notes": ["The change that spin–orbit coupling makes to the gap is from HSE06 made self-consistent with it.", "In our tests on 16 gaps under 4 eV, HSE06 with the coupling was 0.2 eV narrower than measured on average, and it can be 1 eV narrower in an ionic crystal.", "Coordinates of k are in the reciprocal axes of the conventional cell."], "values": {"band_gap_eV": 1.71, "gap_type": "indirect", "valence_top_at": "zone-boundary point k = (0, 0, 1.5)", "conduction_bottom_at": "zone-boundary point k = (0, 0.5, 1)", "least_direct_gap_eV": 2.54, "least_direct_gap_at": "zone-boundary point k = (0, 0, 1.5)", "band_gap_with_spin_orbit_eV": 1.63, "least_direct_gap_with_spin_orbit_eV": 2.24}, "structure": {"cell": {"a": 4.511, "c": 23.439}, "sites": [["Tl", "3a", 0, 0, 0], ["La", "3a", 0, 0, 0.4922], ["Te", "3a", 0, 0, 0.2411], ["Se", "3a", 0, 0, 0.7615]], "relaxed_in": "r²SCAN+rVV10", "starting_structure": "a calculated one from the Open Quantum Materials Database"}, "ground_state": {"method": "r²SCAN+rVV10", "program": "dft", "energy_above_hull_meV_per_atom": 32, "band_gap_eV": 1.52, "band_gap_with_spin_orbit_eV": 1.45, "magnetic_order": "none"}, "run_times": {"this_property": ["HSE06 single point with band energies (4 atoms, 64 k-points, bands at 3 k-points): 25 s on 16 vCPUs (Intel Xeon).", "HSE06 single point (4 atoms, 32 k-points): 9 s on 16 vCPUs (Intel Xeon).", "HSE06+SOC single point (4 atoms, 32 k-points): 30 s on 16 vCPUs (Intel Xeon).", "Together these used 17 vCPU-minutes."]}}